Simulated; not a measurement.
{"formula": "Au2Bi", "space_group": "Fd-3m", "property": "Mössbauer parameters", "of": {"nucleus": "197Au"}, "method": {"name": "r²SCAN", "program": "dft", "known_error": "Those of linear gold(I) were 11 to 38% too small, and those of square-planar gold(III) up to 1.9 mm/s off, most of all where the measured one is near zero."}, "notes": ["Spin–orbit coupling is left out, which can move the gradients at and beside Au and Bi. In our tests it moved some heavy elements' by next to nothing, and Bi's in Bi₂Se₃ by over half."], "values": {"sites": {"Au": {"isomer_shift_mm_per_s": null, "quadrupole_splitting_mm_per_s": -2.86, "Vzz_1e21_V_per_m2": -27.0, "asymmetry": 0, "Vzz_axis": "along ⟨111⟩"}}}, "structure": {"origin_choice": 2, "cell": {"a": 8.026}, "sites": [["Au", "16c", 0, 0, 0], ["Bi", "8b", 0.375, 0.375, 0.375]], "relaxed_in": "r²SCAN", "starting_structure": "a measured one from the Crystallography Open Database"}, "ground_state": {"method": "r²SCAN", "program": "dft", "energy_above_hull_meV_per_atom": 27, "magnetic_order": "none"}, "notes_on_the_results": {"notes": ["The parameters are for atoms at rest. Velocities are for the γ ray of 77.3 keV. The splitting has the sign of eQVzz, for the ground level's tabulated quadrupole moment Q of +547 mb (Stone, IAEA, INDC(NDS)-0833, 2021).", "At Au the isomer shift comes out as +0.55 mm/s.", "By Löwdin's projections in the DFT code, Au's d orbitals hold 9.74 electrons, and dxy + dx²−y² − (dxz + dyz)/2 − dz² is +0.02, with z along the axis of Vzz. These counts move charge from anions to cations, so they compare only between sites with like neighbours, and to about 0.03 electron. A positive imbalance makes Vzz more positive, but uneven p orbitals, which aren't counted, often outweigh it.", "The isomer shift is against a source in Pt, from the density at the nucleus by a straight line that is fitted to the measured shifts of 12 sites. It misses those by nearly a fifth of their range, so the shift isn't given as a value."]}, "run_times": {"this_property": ["r²SCAN single point with electric field gradients (6 atoms, 15×15×15 k-mesh): 29 s on 4 vCPUs (Intel Xeon).", "r²SCAN single point with electric field gradients on a coarser k-mesh as a check (6 atoms, 11×11×11 k-mesh): 31 s on 4 vCPUs (Intel Xeon).", "r²SCAN single point (6 atoms, 9×9×9 k-mesh): 7 s on 4 vCPUs (AMD EPYC).", "Together these used 4.5 vCPU-minutes."]}}